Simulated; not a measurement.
{"formula": "Hf3N4", "space_group": "C2/m", "property": "point defect", "of": {"defect": "N vacancy", "site": ["N", "4i", 0.1547, 0, 0.3401]}, "method": {"name": "DD-RSH-CAM supercell at one k-point, with the atoms held where r²SCAN left them after a search in PBEsol, and corrected for its size", "program": "VASP 6.6.1, with our DFT code for the band gap and the permittivities, and pydefect 0.10.1 for the correction", "known_error": "Seven anion vacancies' levels were 0.2 eV from measured ones on average."}, "notes": ["VASP then ran DD-RSH-CAM on three of the defect's structures and on the perfect cell, with the atoms held. Those are the states that were stable in r²SCAN or might become so, and the hybrid hasn't tested any other charge. The valence-band top is the perfect cell's highest level, moved by r²SCAN's step from its k-point to the true top, and the gap of 2.0 eV is DD-RSH-CAM's by our DFT code. These values leave out spin–orbit coupling, which hardly changes the ground state's gap. DD-RSH-CAM's share of exact exchange falls from 100% at short range to 12% at long range, which is the inverse of the crystal's electronic permittivity, and is half way between at 0.3 Å. Where a band edge is made of d levels whose shell isn't full, DD-RSH-CAM's gap can be far too wide: by 1 to 3 eV in the monoxides from MnO to NiO (Liu et al., 2020, J. Phys.: Condens. Matter 32, 015502). In our tests it is 0.7 eV too wide in TiO₂, whose shell is empty, and in LiCoO₂, whose cobalt has no moment, it is 6.5 eV where HSE06 gives 4.2.", "The remaining notes are on the crystal's structure and ground state.", "The gap in r²SCAN is typically 20 to 30% too narrow, by our tests."], "caution": "Some of these results are doubtful; see the notes after them.", "values": {"host_band_gap_eV": 1.99, "stable_charges": [3, 2, 1, 0], "further_charges_may_be_stable": true, "transition_levels": [{"charges": "+3/+2", "above_valence_band_eV": 1.38, "below_conduction_band_eV": 0.61}, {"charges": "+2/+1", "above_valence_band_eV": null, "below_conduction_band_eV": null}, {"charges": "+1/0", "above_valence_band_eV": null, "below_conduction_band_eV": null}]}, "structure": {"cell": {"a": 10.579, "b": 3.201, "c": 5.631, "beta": 105.48}, "sites": [["Hf", "2a", 0, 0, 0], ["Hf", "4i", 0.2272, 0, 0.7262], ["N", "4i", 0.1547, 0, 0.3401], ["N", "4i", 0.3799, 0, 0.1098]], "relaxed_in": "r²SCAN", "starting_structure": "a calculated one from the Open Quantum Materials Database"}, "ground_state": {"method": "r²SCAN", "program": "our DFT code", "energy_above_hull_meV_per_atom": 0, "magnetic_order": "none"}, "notes_on_the_results": {"notes": ["Charges from +3 to +1 were calculated, in a supercell of 63 atoms whose images lie 9.6 Å apart. There, at one mean-value k-point, away from Γ, VASP relaxed six defect structures with PBEsol, and then, with r²SCAN, the best at each charge that the defect held. A relaxation stops, often at its first step in the second functional, once it is predicted to gain under 4 meV more in the first or 8 meV in the second, and that gain is counted. One that runs out of steps may have up to 50 meV left. The size correction (after Kumagai and Oba) uses a static permittivity of 31 to 64 by axis. Of two sites it is on the one that is lowest at a charge of +3, by 1.27 eV in PBEsol. Its other charges were started only there, and on another site its levels may differ.", "A carrier that is widely spread in r²SCAN isn't shown to be localised in the hybrid. In so small a cell its exchange with itself and the size correction then make its level too deep, so that isn't settled.", "As the Fermi level rises through the gap, the defect's charge goes from +3 to +2, then +1, then 0. (+3/+2) lies 1.38 eV above the valence-band top and 0.61 eV below the conduction-band bottom. (+2/+1) isn't settled, and came out 1.74 eV above the valence-band top and 0.25 eV below the conduction-band bottom. (+1/0) is shallow: no supercell had that charge, and a hydrogen-like model with a calculated band mass of 0.55 free-electron masses binds it by under 0.01 eV. No negative state was found to be stable in the gap.", "Counting from the valence-band top, the study from r²SCAN's energies, in HSE06's gap of 1.9 eV, has (+3/+2) at 1.23 eV; (+2/+1) not settled; (+1/0) not settled. That puts (+3/+2) 0.66 eV below HSE06's conduction-band bottom. Not all of that study's levels are settled.", "At a charge of +3, its 4 nearest Hf (at first 2.10 to 2.16 Å away) move about 0.25 Å outwards. At a charge of +2, with one unpaired electron and 53% of the atoms' spin on three Hf, its 4 nearest Hf (at first 2.10 to 2.16 Å away) move about 0.15 Å outwards. At a charge of +1, its 4 nearest Hf (at first 2.10 to 2.16 Å away) move about 0.1 Å outwards.", "No run was made at a charge of 0, so a deeper state there isn't ruled out. No run was made at a negative charge, since the search stops where PBEsol shows no level of the defect's own for more electrons, so such a state isn't ruled out."]}, "run_times": {"this_property": ["Our DFT code, r²SCAN DFPT permittivity and Born charges with their ground state (7 atoms, 240 k-points, further k-points of its own for the field's response): 51 s on 16 vCPUs (AMD EPYC).", "Our DFT code, RPA@r²SCAN dielectric matrix at one q-point with its ground state (7 atoms, 9 k-points, 825 empty bands, 150 eV screening cutoff): 14 s on 4 vCPUs (Intel Xeon).", "Our DFT code, DD-RSH-CAM single point (7 atoms, 196 k-points): 84 s on 16 vCPUs (Intel Xeon).", "Our DFT code, DD-RSH-CAM's screened stand-in single point with band energies (7 atoms, 196 k-points, bands at 4 k-points): 80 s on 16 vCPUs (Intel Xeon).", "Our DFT code, r²SCAN single point (7 atoms, 108 k-points): 7 s on 4 vCPUs (Intel Xeon).", "Our DFT code, HSE06 single point with band energies (7 atoms, 196 k-points, bands at 4 k-points): 2.3 min on 16 vCPUs (Intel Xeon).", "Our DFT code, r²SCAN single point with band energies (7 atoms, 225 k-points, bands at 4 k-points): 10 s on 4 vCPUs (Intel Xeon).", "Our DFT code, r²SCAN DFPT Γ-point phonons, permittivity and Born charges with their ground state (7 atoms, 240 k-points, further k-points of its own for the field's response): 59 s on 16 vCPUs (AMD EPYC).", "pydefect, finite-size charge corrections, 12 runs: 2 to 3 s each on 4 vCPUs, summing to 27 s.", "Its runs, timed or not, include those on the perfect crystal, and the semilocal search for the defect's structures."]}}